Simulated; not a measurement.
{"formula": "La4Co2Sn", "space_group": "Cc", "property": "relaxed structure and formation energy", "method": {"name": "r²SCAN", "program": "dft", "known_error": "On alloys and other crystals with few anions or none in our tests, it missed measured formation enthalpies by 0.05 eV per atom and volumes by 1.5% on average. Its competing phases and elements may have used any of our builds. Put on one zero, their energies agreed within 0.13 meV per atom in nine of ten, but about one magnetic run in fifty ended in another state."}, "notes": ["A learned potential took the relaxation's first steps, and DFT finished it. No distortion of lower symmetry was looked for, except any that an order of spins or orbitals brings, so the crystal may be unstable against one.", "The values with spin–orbit coupling rest on a further run, with no atom moved. All the others leave it out.", "The hull is built from a list of measured and predicted phases of these elements, in the same method. Most of those were relaxed by a learned potential and then loosely by DFT, which in a few left the potential's cell as it was.", "In our tests the cohesive energies of 22 transition metals missed by 0.4 eV per atom on average, and a compound carries its elements' errors in proportion.", "The states at the Fermi level are averaged over about 0.1 eV.", "A label such as La1 counts that element's sites, in the structure's order.", "The formation energy is relative to double hcp La, ferromagnetic fcc Co (lower in r²SCAN than its usual form) and grey Sn.", "Our list of phases has no other structure of this formula, so none was compared.", "r²SCAN puts the magnetic metals Cr, Fe and Co too low in energy beside many of their compounds, so one that has been made can seem unstable, most of all where that element is among its competing phases. In our tests, the formation energies of CoSb, Co₂P, Zr₂Co, HfCo₂, FeGe, FeSi and Cr₃Si lay about 0.1 to 0.2 eV per atom above measured ones, but those of Pt's alloys with Cr or Fe (CrPt₃, FePt, FePt₃ and Fe₃Pt) lay about as far below. r²SCAN puts grey tin, the reference for Sn, about 0.1 eV per atom too far below white tin, the metal (against the real difference in Mehl et al., arXiv:2010.07168). So a metal's formation energy can be about 0.1 eV too high for each Sn atom, as our fit to measured intermetallics also finds, with a wide scatter. That changes its energy above the hull only where elemental Sn is a competing phase."], "caution": "Some of these results are doubtful; see the notes after them.", "values": {"formation_energy_eV_per_atom": -0.222, "energy_above_hull_meV_per_atom": 147, "cohesive_energy_eV_per_atom": 4.28, "band_gap_eV": 0.0, "states_at_fermi_level_per_eV_per_atom": 0.54, "unenhanced_sommerfeld_coefficient_mJ_per_K2_per_mol_of_atoms": 1.27, "density_g_per_cm3": 6.92, "volume_Å3_per_atom": 27.15, "magnetic_order": "none", "formation_energy_with_spin_orbit_eV_per_atom": -0.223, "band_gap_with_spin_orbit_eV": 0.0, "states_at_fermi_level_with_spin_orbit_per_eV_per_atom": 0.55, "dimensions_of_bonding": 3, "is_polar": true, "nearest_neighbours_Å": {"La–Co": 2.34, "Co–Sn": 2.65}, "neighbours": {"La1": "4 Co (1 at 2.34 and 3 at 3.28 to 3.54 Å), 6 La at 3.49 to 3.89 Å and 2 Sn at 3.54 and 3.81 Å [1 more Sn at 4.25 Å]", "La2": "2 Co at 2.71 and 2.94 Å, 3 Sn (1 at 3.20, 1 at 3.50 and 1 at 3.72 Å) and 5 La at 3.68 to 3.89 Å [1 more Co at 3.59 Å]", "La3": "3 Co (1 at 2.40, 1 at 2.99 and 1 at 3.06 Å), 2 Sn at 3.36 and 3.43 Å and 7 La at 3.49 to 3.90 Å", "La4": "4 Co (1 at 2.46, 1 at 2.91 and 2 at 3.37 to 3.70 Å, the nearest two 122° apart), 2 Sn at 3.32 and 3.50 Å and 8 La at 3.53 to 3.90 Å", "Co1": "6 La (2 at 2.40 to 2.46 and 4 at 2.94 to 3.37 Å, the nearest two 93° apart)", "Co2": "4 La (1 at 2.34 and 3 at 2.71 to 2.99 Å) and 1 Sn at 2.65 Å", "Sn": "1 Co at 2.65 Å and 7 La at 3.20 to 3.54 Å [2 more La at 3.72 to 3.81 Å]"}, "lowest_mixture_of_other_formulas": [{"formula": "La5CoSn2", "space_group": "Pbam", "share_of_atoms": 0.571, "formation_energy_eV_per_atom": -0.593, "structure_is_by_analogy": true}, {"formula": "LaCo", "space_group": "P6_3/mmc", "share_of_atoms": 0.429, "formation_energy_eV_per_atom": -0.07, "structure_is_from": "our own calculations"}], "energy_above_that_mixture_meV_per_atom": 147}, "structure": {"cell": {"a": 8.396, "b": 16.09, "c": 7.063, "beta": 127.2}, "sites": [["La", "4a", 0, 0.0239, 0], ["La", "4a", -0.0047, 0.4146, 0.6047], ["La", "4a", 0.3109, 0.2839, 0.2212], ["La", "4a", 0.4824, 0.2917, 0.8721], ["Co", "4a", 0.1119, 0.1725, 0.7812], ["Co", "4a", 0.244, 0.408, 0.4811], ["Sn", "4a", 0.3995, 0.1095, 0.5524]], "relaxed_in": "r²SCAN", "before_relaxation": {"source": "a calculated one from the Alexandria database", "space_group": "Cc", "cell": {"a": 8.516, "b": 15.725, "c": 6.966, "beta": 126.48}, "sites": [["La", "4a", 0, 0.026, 0], ["La", "4a", 0.0001, 0.4191, 0.6444], ["La", "4a", 0.2561, 0.2815, 0.2191], ["La", "4a", 0.4399, 0.2875, 0.8738], ["Co", "4a", 0.0995, 0.1654, 0.8011], ["Co", "4a", 0.2012, 0.4056, 0.4881], ["Sn", "4a", 0.3512, 0.1103, 0.5601]]}}, "notes_on_the_results": {"notes": ["The crystal's relaxation moved far from the starting structure.", "No lower state came from starting with parallel or opposed spins."]}, "run_times": {"relaxation_and_ground_state": ["The learned potential PET-OMat, first guess at the structure, which DFT may not use (14 atoms): 8 s on 4 vCPUs (Intel Xeon).", "r²SCAN single point (14 atoms, 36 k-points, spin-polarised): 90 s on 4 vCPUs (Intel Xeon).", "r²SCAN single point, 11 runs: from 16 s (14 atoms, 120 k-points, light settings) to 1.7 min (14 atoms, 128 k-points, spin-polarised, light settings) on 16 vCPUs, summing to 9.6 min.", "r²SCAN relaxation (14 atoms, 120 k-points, 12 steps): 54 s on 16 vCPUs (AMD EPYC).", "r²SCAN single point with band energies (14 atoms, 128 k-points, bands at 164 k-points): 30 s on 16 vCPUs (AMD EPYC).", "r²SCAN single point with density of states (14 atoms, 48 k-points, 384-point k-mesh for the density of states): 48 s on 16 vCPUs (Intel Xeon).", "r²SCAN+SOC single point with density of states (14 atoms, 48 k-points, 384-point k-mesh for the density of states): 12 min on 16 vCPUs (Intel Xeon).", "Together these used 6.5 vCPU-hours."]}}